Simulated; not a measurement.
{"formula": "Pt5Cu3", "space_group": "Cmmm", "property": "electric field gradients and quadrupole couplings", "method": {"name": "r²SCAN", "program": "dft", "known_error": "These runs use's own PAW data, which differ from the ground state's."}, "notes": ["The gradients are for atoms at rest. Vzz is the tensor's principal value of largest size. A coupling is the size of eQVzz/h, for the isotope's tabulated quadrupole moment Q (Stone, IAEA, INDC(NDS)-0833, 2021). A site's number counts its element's sites in the structure's order.", "Spin–orbit coupling is left out, which can move the gradients at and beside Pt. In our tests it moved some heavy elements' by next to nothing, and Bi's in Bi₂Se₃ by over half."], "caution": "Some of these results are doubtful; see the notes after them.", "values": {"sites": {"Pt1": {"Vzz_1e21_V_per_m2": -5.91, "asymmetry": 0.23, "Vzz_axis": "along a"}, "Pt2": {"Vzz_1e21_V_per_m2": 2.38, "asymmetry": 0.7, "Vzz_axis": "along a"}, "Pt3": {"Vzz_1e21_V_per_m2": 2.82, "asymmetry": 0.9, "Vzz_axis": "along a"}, "Cu1": {"Vzz_1e21_V_per_m2": 1.34, "asymmetry": 0.38, "isotope": "63Cu", "quadrupole_coupling_size_MHz": 7.14, "highest_NQR_line_MHz": 3.65}, "Cu2": {"Vzz_1e21_V_per_m2": 0.18, "asymmetry": 0.88, "isotope": "63Cu", "quadrupole_coupling_size_MHz": 0.934, "highest_NQR_line_MHz": 0.524}}}, "structure": {"cell": {"a": 7.462, "b": 7.803, "c": 3.844}, "sites": [["Pt", "2a", 0, 0, 0], ["Pt", "4e", 0.25, 0.25, 0], ["Pt", "4h", 0.2597, 0, 0.5], ["Cu", "2b", 0.5, 0, 0], ["Cu", "4j", 0, 0.2486, 0.5]], "relaxed_in": "r²SCAN", "starting_structure": "a calculated one from the Alexandria database"}, "ground_state": {"method": "r²SCAN", "program": "dft", "energy_above_hull_meV_per_atom": 27, "magnetic_order": "none"}, "notes_on_the_results": {"notes": ["At Pt2, a coarser mesh of k-points changes the gradient by 9%.", "By Löwdin's projections in the DFT code, Pt1's d orbitals hold 8.98 electrons, and dxy + dx²−y² − (dxz + dyz)/2 − dz² is +0.06, with z along the axis of Vzz; Pt2's d orbitals hold 9.09 electrons, and dxy + dx²−y² − (dxz + dyz)/2 − dz² is −0.11, with z along the axis of Vzz; Pt3's d orbitals hold 9.08 electrons, and dxy + dx²−y² − (dxz + dyz)/2 − dz² is −0.09, with z along the axis of Vzz. These counts move charge from anions to cations, so they compare only between sites with like neighbours, and to about 0.03 electron. A positive imbalance makes Vzz more positive, but uneven p orbitals, which aren't counted, often outweigh it.", "The gradient at Pt1, Pt2 and Pt3 is what is left of large parts that cancel.", "At Cu1 and Cu2, a coarser mesh of k-points may change the gradient by up to a quarter, or by 0.04 × 10²¹ V/m² where it is small.", "We haven't compared a gradient at Pt1, Pt2 and Pt3 with measurement, so the known error doesn't cover it.", "Where the asymmetry is near 1, Vzz's sign and axis say little.", "The remaining notes are on the crystal's structure and ground state.", "Another structure of this formula, one from Alexandria in space group R-3m, lies 25 meV per atom below the crystal."]}, "run_times": {"this_property": ["r²SCAN single point with electric field gradients (8 atoms, 3,388 k-points): 2.8 min on 4 vCPUs (Intel Xeon).", "r²SCAN single point with electric field gradients on a coarser k-mesh as a check (8 atoms, 1,728 k-points): 73 s on 4 vCPUs (Intel Xeon).", "r²SCAN single point (8 atoms, 800 k-points): 82 s on 4 vCPUs (Intel Xeon).", "Together these used 22 vCPU-minutes."]}}